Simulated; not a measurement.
{"formula": "Ca2GaNbO6", "space_group": "C2/m", "property": "electric field gradients and quadrupole couplings", "method": {"name": "r²SCAN", "program": "dft", "known_error": "In our tests on 74 crystals, 83 quadrupole couplings of various elements lay typically 10% from the measured ones, and within 25% four times in five, though small ones can be far off."}, "notes": ["The gradients are for atoms at rest. Vzz is the tensor's principal value of largest size. A coupling is the size of eQVzz/h, for the isotope's tabulated quadrupole moment Q (Stone, IAEA, INDC(NDS)-0833, 2021). A site's number counts its element's sites in the structure's order.", "The remaining notes are on the crystal's structure and ground state.", "In a wide-gap oxide of Ti, V, Nb, Ta, Mo or W, the gap in r²SCAN is typically 0 to 15% below the measured edge of absorption, by our tests."], "caution": "Some of these results are doubtful; see the notes after them.", "structure": {"cell": {"a": 9.423, "b": 5.478, "c": 5.475, "beta": 125.27}, "sites": [["Ca", "4i", 0.2511, 0, 0.7659], ["Ga", "2a", 0, 0, 0], ["Nb", "2d", 0, 0.5, 0.5], ["O", "4i", 0.2507, 0, 0.3411], ["O", "8j", 0.0492, 0.2491, 0.7998]], "relaxed_in": "r²SCAN", "starting_structure": "a calculated one from the Alexandria database"}, "values": {"sites": {"Ca": {"Vzz_1e21_V_per_m2": -2.5, "asymmetry": 0.44, "isotope": "43Ca", "quadrupole_coupling_size_MHz": 2.46, "highest_NQR_line_MHz": 0.518}, "Ga": {"Vzz_1e21_V_per_m2": 0.99, "asymmetry": 0.92, "Vzz_axis": "towards a neighbouring O", "isotope": "69Ga", "quadrupole_coupling_size_MHz": 4.08, "highest_NQR_line_MHz": 2.31}, "Nb": {"Vzz_1e21_V_per_m2": 1.82, "asymmetry": 0.87, "isotope": "93Nb", "quadrupole_coupling_size_MHz": 14.1, "highest_NQR_line_MHz": 2.2}, "O1": {"Vzz_1e21_V_per_m2": 3.29, "asymmetry": 0.61, "isotope": "17O", "quadrupole_coupling_size_MHz": 2.03, "highest_NQR_line_MHz": 0.575}, "O2": {"Vzz_1e21_V_per_m2": 3.29, "asymmetry": 0.27, "isotope": "17O", "quadrupole_coupling_size_MHz": 2.04, "highest_NQR_line_MHz": 0.603}}}, "ground_state": {"method": "r²SCAN", "program": "dft", "energy_above_hull_meV_per_atom": 18, "magnetic_order": "none"}, "notes_on_the_results": {"notes": ["By Löwdin's projections, Ga's p orbital along the axis of Vzz holds 0.46 electrons, and the two across it 0.46 each on average. These counts move charge from anions to cations, so they compare only between sites with like neighbours, and to about 0.03 electron. In our tests an imbalance of under 0.2 electron followed the gradient poorly.", "Where the asymmetry is near 1, Vzz's sign and axis say little."]}, "run_times": {"this_property": ["r²SCAN single point with electric field gradients (10 atoms, 7×7×7 k-mesh): 15 s on 4 vCPUs (AMD EPYC).", "r²SCAN single point (10 atoms, 7×7×7 k-mesh): 20 s on 4 vCPUs (AMD EPYC).", "Together these used 2.3 vCPU-minutes."]}}